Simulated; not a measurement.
{"step": "cyclo[CH2CH2CH2CH2CH]* → cyclo[CH2CH2CH2CHCH]* + H*", "face": "Ru(0001)", "about": "Part of a network of reactions for the thermal atomic layer deposition of Ru on itself. The slab was cut from the crystal at rev-vdW-DF2's lattice (a = 2.711, c = 4.276 Å), and is 6.4 Å thick, with its lowest 50% of atoms held. In rev-vdW-DF2's tests of this slab with Cl, CO and an adatom, a finer k-mesh than the energies' moved an energy of adsorption by up to 0.01 eV (0.5%), a wider cell (where the site was the same) by 0.01 eV (0.6%), and more held layers by 0.07 eV (3.3%), where the percentages are of those energies' mean size.", "method": "Plane-wave PAW DFT in our DFT code. rev-vdW-DF2 made the structures and vibrations, from starts that learned potentials proposed, and r²SCAN+rVV10, optB88-vdW and RPBE are single points on those structures. optB88-vdW is close kin to rev-vdW-DF2, so their agreement shows little, and RPBE has no dispersion, so it binds large fragments too weakly. A star marks what is adsorbed. Each fragment is alone in its cell on a clean face, where a film that grows is crowded and rough. Energies are electronic, with no zero-point energy unless they say so. The slab is Ru64, with its lowest 32 atoms held, in a cell of 1.02 nm² by 25 Å, with a dipole correction. Its k-mesh is 2×2 shifted for structures and 3×3 shifted for energies, which are extrapolated from a Gaussian smearing of 0.2 eV. Each energy had a search for lower electronic states. rev-vdW-DF2's also tested for a magnet, and the other methods have spin only where it found one. Wavenumbers are with the slab held still, so by the reduced mass the stretch of a bond to one of its atoms is too low, by up to about half where that atom is much the lighter. Reactants and products are each at their lowest found, and apart, from runs that aren't among those timed here. Atoms count as bonded within 1.22 times the sum of their covalent radii plus 0.1 Å, and hollows of different stacking aren't told apart.", "search": "The learned potential PET-MAD began 18 scans and 40 guesses with the bonds half made, and refined the lowest, which it also tried at 24 other places. Another learned potential climbed from 32 copies of the lowest tops. DFT tried 2 of the lowest paths, and a lower one may exist. Moves between sites and conformers are taken to be faster than the step. One calculator jumped between all these structures, which is the likely cause of any warning on its trajectory's energy.", "known_errors": ["Against 15 barriers of small molecules on Ru, Rh, Ir and NiAl, derived from measurements (three are those of functionals that match molecular beams, one of them RPBE), the mean absolute error was 0.41 eV (46% of the mean size) in rev-vdW-DF2, 0.50 (55%) in r²SCAN+rVV10, 0.35 (39%) in optB88-vdW and 0.16 (18%) in RPBE. On average rev-vdW-DF2 put the 7 from the gas 0.56 eV (77%) too low, the 5 splittings on the surface 0.29 eV (31%) too low and the 3 recombinations 0.28 eV (22%) too high. In rev-vdW-DF2, 29 differences between them of over 0.2 eV (0.87 on average) were 58% off, and 86% had the right sign. So rev-vdW-DF2 missed our pass mark (0.2 eV and 25%, with differences under 50% off and 85% right in sign). RPBE met it. Trends between faces are barely tested. No measured case had a halogen, a precursor or a large ligand, or was on Mo or a silicide.", "A random 162 steps were searched again on PET-MAD alone, about three times as hard and from another seed. In rev-vdW-DF2 its top was over 0.1 eV lower (about 14% of a typical barrier) in 24, and that much higher in 11. Only 10 of the lower ones were converged saddles that lead to the products, and those were at most 0.5 eV lower.", "As a test of the program alone, VASP made r²SCAN+rVV10 single points on the same structures for 1099 steps of smaller fragments without spin. Its barriers differed from our DFT code's by a mean 0.004 eV (0.6% of their mean size), and by at most 0.03."], "outcome": "The top is a saddle that was converged on DFT's forces, with a negative curvature along its mode. DFT relaxations from its two sides gave the structures before and after it. Those could stop at 0.05 eV/Å, so either may be a shelf and no true minimum.", "top_above_the_reactants_eV": {"rev-vdW-DF2": 0.09, "r²SCAN+rVV10": 0.08, "optB88-vdW": 0.13, "RPBE": 0.15, "range": "0.07 eV, 62% of their mean size (0.05 eV without RPBE)"}, "reaction_energy_eV": {"rev-vdW-DF2": -0.58, "r²SCAN+rVV10": -0.63, "optB88-vdW": -0.53, "RPBE": -0.55, "range": "0.10 eV, 17% of their mean size (0.10 eV without RPBE)", "signs": "agree"}, "rates": {"about": "By transition-state theory, at kT/h over the highest in free energy of the top and the two sides, with no tunnelling, diffusion or count of equivalent paths. Where two fragments meet, a constant is per site, and is to be multiplied by both coverages. The adsorbate's atoms vibrate harmonically on a rigid slab, with imaginary modes and those under 50 cm⁻¹ raised to that, which understates the entropy of what is loosely bound.", "°C": [200, 300, 400], "forward": {"rev-vdW-DF2_zero_point_change_to_the_top_eV": -0.1, "rev-vdW-DF2_prefactor_over_the_top_at_300_°C_per_s": "7.5e+12", "log10_rate_constant_per_s": {"rev-vdW-DF2": [12.9, 13.0, 13.0], "r²SCAN+rVV10": [13.0, 13.1, 13.1], "optB88-vdW": [12.6, 12.7, 12.8], "RPBE": [12.3, 12.5, 12.6], "range": [0.7, 0.6, 0.5], "range_without_RPBE": [0.4, 0.4, 0.3]}}, "backward": {"rev-vdW-DF2_zero_point_change_to_the_top_eV": 0.0, "rev-vdW-DF2_prefactor_over_the_top_at_300_°C_per_s": "9.4e+12", "log10_rate_constant_per_s": {"rev-vdW-DF2": [5.8, 7.1, 8.0], "r²SCAN+rVV10": [5.4, 6.8, 7.7], "optB88-vdW": [6.0, 7.2, 8.1], "RPBE": [5.5, 6.9, 7.8], "range": [0.6, 0.4, 0.4], "range_without_RPBE": [0.6, 0.4, 0.4]}}}, "in_rev-vdW-DF2": {"apart": {"cyclo[CH2CH2CH2CH2CH]*": "C to 2 Ru; H to 1 Ru (×3); C to 1 Ru", "cyclo[CH2CH2CH2CHCH]*": "C to 2 Ru (×2); H to 1 Ru (×2)", "H*": "H to 3 Ru"}, "along_the_path": {"before": {"eV_against_the_top_on_the_structures_mesh": -0.05, "parting_C3–H4_Å": 1.21, "bonded": "C to 2 Ru; H to 1 Ru (×3); C to 1 Ru"}, "top": {"eV_against_the_top_on_the_structures_mesh": 0.0, "parting_C3–H4_Å": 1.44, "bonded": "C to 2 Ru; C to 1 Ru; H to 1 Ru (×2)"}, "after": {"eV_against_the_top_on_the_structures_mesh": -0.4, "parting_C3–H4_Å": 2.3, "bonded": "C to 2 Ru; H to 1 Ru (×2); C to 1 Ru; H to 3 Ru"}}, "at_the_top": {"bonds_to_the_slab_Å": {"C1–Ru(s)": [2.19, 2.42], "C3–Ru(s)": [2.27], "H4–Ru(s)": [1.74], "H13–Ru(s)": [2.0]}, "own_bonds_Å": {"C1–C3": 1.48, "C3–C6": 1.53, "C6–C9": 1.53, "C1–C12": 1.53, "C9–C12": 1.53}, "bader_charge_e": -0.18, "bader_charges_e": {"C1": -0.21, "C3": -0.09, "C6": 0.05, "C9": 0.03, "C12": -0.0}, "work_function_eV": {"clean": 5.3, "with_it": 4.14}, "d_band_centre_of_the_bonded_atoms_when_clean_eV": -1.46, "largest_move_of_a_slab_atom_Å": 0.16, "wavenumbers_cm-1": "728i 65 80 124 177 223 261 339 448 553 595 707 795 823 874 898 900 971 1011 1027 1073 1090 1137 1148 1173 1191 1219 1252 1278 1294 1405 1425 1467 1627 2486 2526 2771 2926 2931 2984 3000 3011", "structure_Å": "C1 0.00 0.00 1.90; H2 -1.02 -0.49 2.02; C3 1.11 -0.84 2.39; H4 2.15 -1.18 1.45; H5 0.87 -1.88 2.65; C6 1.90 -0.04 3.43; H7 1.54 -0.34 4.43; H8 2.98 -0.23 3.40; C9 1.54 1.42 3.14; H10 2.22 1.83 2.36; H11 1.63 2.08 4.02; C12 0.11 1.37 2.59; H13 -0.11 2.30 1.97; H14 -0.66 1.44 3.38; Ru(s) -1.48 -0.46 0.04; Ru(s) 1.23 -0.46 0.16; Ru(s) -0.12 1.93 0.01"}}, "run_times": ["a search for a fragment's poses with the learned potential PET-MAD (78 atoms): 290 s on 16 vCPUs (AMD EPYC).", "a search for a step's saddles with the learned potential PET-MAD (78 atoms): 594 s on 16 vCPUs (AMD EPYC).", "rev-vdW-DF2 search for a saddle and its ends in our DFT code, with the learned potential PET-MAD choosing the steps (78 atoms): 477 s on 16 vCPUs (AMD EPYC).", "rev-vdW-DF2 relaxation of a slab in our DFT code (64 atoms): 29 s on 16 vCPUs (AMD EPYC).", "rev-vdW-DF2 single point on a slab in our DFT code, with a search for lower electronic states, 3 runs (64 to 78 atoms): 18 to 319 s each on 16 vCPUs (AMD EPYC).", "r²SCAN+rVV10 single point on a slab in our DFT code, with a search for lower electronic states, 2 runs (64 to 78 atoms): 115 to 136 s each on 16 vCPUs (AMD EPYC).", "optB88-vdW single point on a slab in our DFT code, with a search for lower electronic states, 2 runs (64 to 78 atoms): 35 to 45 s each on 16 vCPUs (AMD EPYC).", "RPBE single point on a slab in our DFT code, with a search for lower electronic states, 2 runs (64 to 78 atoms): 31 to 48 s each on 16 vCPUs (AMD EPYC).", "searches for saddles and their ends with a learned potential, and not DFT (78 atoms): 15 s on one shared H100.", "rev-vdW-DF2 force constants of an adsorbate by finite differences in our DFT code, 3 runs (78 atoms): 285 to 501 s each on 16 vCPUs (AMD EPYC)."]}